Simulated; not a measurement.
{"formula": "Cr3Ni6Rh2", "space_group": "P-1", "property": "Bader charges", "method": {"name": "r²SCAN, with Bader's analysis of the density", "program": "our DFT code", "known_error": "In our tests on over 100 crystals, our DFT code's and VASP's mean charges of an element differed by 0.01 e in the median, and by about 0.3 e at most, in perchlorates, where our DFT code's match a calculation with all the electrons."}, "notes": ["Sites are numbered by element in the order of the structure's list, and are given only where an element's atoms differ by 0.05 e or more.", "A Bader charge is not an oxidation state: in a salt it's usually smaller, and in an alloy it also counts how the atoms share the space.", "Our own script averages the atoms' charges, and gives any maximum of the density on a bond between two like atoms of a non-metal or metalloid to those atoms.", "Electrons between the atoms, as in an electride, count as an atom's unless the density has a maximum there.", "The remaining notes are on the crystal's structure and ground state.", "r²SCAN puts the magnetic metals Cr, Fe and Co too low in energy beside many of their compounds, so one that has been made can seem unstable, most of all where that element is among its competing phases.", "r²SCAN can give a metal moments that are too large, or that the real one lacks, and can choose the wrong order."], "values": {"mean_charges_e": {"Cr": 0.77, "Ni": -0.23, "Rh": -0.47}, "charges_of_unlike_sites_e": {"Ni1": -0.16, "Ni2": -0.24, "Ni3": -0.29}, "mean_basin_volumes_Å3": {"Cr": 10.1, "Ni": 11.6, "Rh": 14.8}}, "structure": {"cell": {"a": 4.44, "b": 5.677, "c": 5.708, "alpha": 107.51, "beta": 97.26, "gamma": 104.91}, "sites": [["Cr", "1a", 0, 0, 0], ["Cr", "2i", 0.0977, 0.3732, 0.8168], ["Ni", "2i", 0.1826, 0.7239, 0.6368], ["Ni", "2i", 0.3586, 0.4506, 0.2704], ["Ni", "2i", 0.4562, 0.8156, 0.0834], ["Rh", "2i", 0.2757, 0.0916, 0.4507]], "relaxed_in": "r²SCAN", "starting_structure": "a calculated one from the Alexandria database"}, "ground_state": {"method": "r²SCAN", "program": "our DFT code", "energy_above_hull_meV_per_atom": 71, "magnetic_order": "antiferromagnetic"}, "run_times": {"this_property": ["Our DFT code, r²SCAN single point with Bader charges (22 atoms, 378 k-points, spin-polarised): 3.6 min on 16 vCPUs (AMD EPYC)."]}}